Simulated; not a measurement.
{"formula": "HfZrTiNi4As4", "space_group": "Pm", "property": "relaxed structure and formation energy", "method": {"name": "r²SCAN", "program": "dft", "known_error": "On compounds other than oxides and halides in our tests, it missed measured formation enthalpies by 0.06 eV per atom and volumes by 1.6% on average. Its competing phases and elements may have used any of our builds. Put on one zero, their energies agreed within 0.13 meV per atom in nine of ten, but about one magnetic run in fifty ended in another state."}, "notes": ["A learned potential took the relaxation's first steps, and DFT finished it. No distortion of lower symmetry was looked for, except any that an order of spins or orbitals brings, so the crystal may be unstable against one.", "The values with spin–orbit coupling rest on a further run, with no atom moved. All the others leave it out.", "The hull is built from a list of measured and predicted phases of these elements, in the same method. Most of those were relaxed by a learned potential and then loosely by DFT, which in a few left the potential's cell as it was.", "In our tests the cohesive energies of 22 transition metals missed by 0.4 eV per atom on average, and a compound carries its elements' errors in proportion.", "The states at the Fermi level are averaged over about 0.1 eV.", "A label such as Ni1 counts that element's sites, in the structure's order.", "Our list of phases has no other structure of this formula, so none was compared."], "values": {"formation_energy_eV_per_atom": -0.805, "energy_above_hull_meV_per_atom": 14, "cohesive_energy_eV_per_atom": 5.06, "band_gap_eV": 0.0, "states_at_fermi_level_per_eV_per_atom": 0.17, "unenhanced_sommerfeld_coefficient_mJ_per_K2_per_mol_of_atoms": 0.39, "density_g_per_cm3": 8.35, "volume_Å3_per_atom": 15.4, "magnetic_order": "none", "formation_energy_with_spin_orbit_eV_per_atom": -0.805, "band_gap_with_spin_orbit_eV": 0.0, "states_at_fermi_level_with_spin_orbit_per_eV_per_atom": 0.17, "dimensions_of_bonding": 3, "is_polar": true, "nearest_neighbours_Å": {"Ni–As": 2.36, "Ti–As": 2.49, "Hf–Ni": 2.7, "Zr–As": 2.72}, "neighbours": {"Hf": "6 Ni at 2.70 to 3.03 Å, 5 As (2 at 2.72, 1 at 2.77 and 2 at 2.79 Å), 2 Ti at 3.22 and 3.33 Å and 2 Zr at 3.33 Å [1 more As at 3.60 Å]", "Zr": "5 As (2 at 2.72, 1 at 2.75 and 2 at 2.79 Å), 6 Ni at 2.73 to 3.00 Å and 2 Hf at 3.33 Å [1 more As at 3.45 Å]", "Ti": "5 As (1 at 2.49, 2 at 2.58 and 2 at 2.65 Å), 6 Ni at 2.81 to 3.04 Å and 2 Hf at 3.22 and 3.33 Å [1 more As at 3.57 Å]", "Ni1": "4 As (1 at 2.36, 2 at 2.38 and 1 at 2.39 Å), 2 Ni at 2.78 Å, 1 Ti at 2.81 Å, 2 Zr at 2.94 Å and 1 Hf at 3.03 Å", "Ni2": "4 As (2 at 2.36, 1 at 2.43 and 1 at 2.52 Å), 2 Ni at 2.62 Å, 1 Hf at 2.70 Å, 2 Zr at 2.77 Å and 1 Ti at 3.04 Å [NiAs₄ tetrahedron, angles 104 to 116°]", "Ni3 and Ni4": "4 As at 2.38 to 2.48 Å, 2 Ni at 2.62 to 2.78 Å, 1 Zr at 2.73 to 3.00 Å, 2 Hf at 2.79 to 2.89 Å and 2 Ti at 2.84 to 3.00 Å", "As1": "4 Ni (1 at 2.39, 2 at 2.43 and 1 at 2.52 Å), 1 Ti at 2.49 Å and 2 Zr at 2.79 Å", "As2": "4 Ni (1 at 2.36, 2 at 2.38 and 1 at 2.43 Å), 2 Zr at 2.72 Å and 1 Hf at 2.77 Å", "As3": "4 Ni (2 at 2.38, 1 at 2.39 and 1 at 2.42 Å), 2 Ti at 2.65 Å, 2 Hf at 2.72 Å and 1 Zr at 2.75 Å", "As4": "4 Ni (2 at 2.36, 1 at 2.47 and 1 at 2.48 Å), 2 Ti at 2.58 Å and 2 Hf at 2.79 Å"}, "shortest_distances_of_other_pairs_Å": {"Hf–Hf": 3.76, "Zr–Zr": 3.76, "Ti–Ti": 3.76}, "lowest_mixture_of_other_formulas": [{"formula": "Hf2TiNi4As4", "space_group": "Pm", "share_of_atoms": 0.5, "formation_energy_eV_per_atom": -0.787, "structure_is_from": "OQMD"}, {"formula": "Zr2Ni3As3", "space_group": "Pnma", "share_of_atoms": 0.364, "formation_energy_eV_per_atom": -0.861, "structure_is_from": "OQMD"}, {"formula": "TiNiAs", "space_group": "Pnma", "share_of_atoms": 0.136, "formation_energy_eV_per_atom": -0.826, "structure_is_from": "the Materials Project"}], "energy_above_that_mixture_meV_per_atom": 14}, "structure": {"cell": {"a": 6.288, "b": 3.759, "c": 7.168, "beta": 90.01}, "sites": [["Hf", "1a", 0, 0, 0], ["Zr", "1b", 0.0612, 0.5, 0.6201], ["Ti", "1a", 0.5093, 0, 0.1284], ["Ni", "1a", 0.3887, 0, 0.7504], ["Ni", "1a", 0.9088, 0, 0.3686], ["Ni", "1b", 0.1645, 0.5, 0.2497], ["Ni", "1b", 0.6819, 0.5, 0.8728], ["As", "1a", 0.3037, 0, 0.4259], ["As", "1a", 0.7554, 0, 0.6793], ["As", "1b", 0.3052, 0.5, 0.9393], ["As", "1b", 0.7744, 0.5, 0.2089]], "relaxed_in": "r²SCAN", "before_relaxation": {"source": "a calculated one from the Open Quantum Materials Database", "space_group": "Pm", "cell": {"a": 6.294, "b": 3.772, "c": 7.233, "beta": 90.03}, "sites": [["Hf", "1a", 0, 0, 0], ["Zr", "1b", 0.0652, 0.5, 0.6216], ["Ti", "1a", 0.51, 0, 0.1281], ["Ni", "1a", 0.3909, 0, 0.7516], ["Ni", "1a", 0.9098, 0, 0.3686], ["Ni", "1b", 0.1689, 0.5, 0.2507], ["Ni", "1b", 0.6841, 0.5, 0.8727], ["As", "1a", 0.311, 0, 0.4275], ["As", "1a", 0.7575, 0, 0.6778], ["As", "1b", 0.3062, 0.5, 0.941], ["As", "1b", 0.7738, 0.5, 0.2099]]}}, "notes_on_the_results": {"notes": ["Through its 5 As, Hf shares edges with 2 Hf, 2 Zr, 2 Ti and 6 Ni, and corners with 4 Ti and 8 Ni. Through its 5 As, Zr shares edges with 2 Hf, 2 Zr and 6 Ni, and corners with 4 Ti and 8 Ni. Through its 5 As, Ti shares edges with 2 Hf, 2 Ti and 6 Ni, and corners with 4 Hf, 4 Zr and 8 Ni. Through its 4 As, each Ni shares edges with 1 to 2 Hf, 1 to 2 Zr, 1 to 2 Ti and 2 Ni, and corners with 0 to 3 Hf, 0 to 3 Zr, 0 to 3 Ti and 8 Ni (Ni–As–Ni 101 to 128°).", "The formation energy is relative to hcp Hf, ω-Zr (lower in r²SCAN than its usual form), ω-Ti (lower in r²SCAN than its usual form), ferromagnetic fcc Ni and black As (not its usual form).", "No lower state came from starting with parallel or opposed spins.", "It has no gap, as the valence and conduction bands overlap, by at least 0.25 eV.", "With spin–orbit coupling it has no gap, as the valence and conduction bands overlap by at least 0.23 eV. Without it there is none, as they overlap by at least 0.25 eV. The two overlaps come from different k-points, so a change in them needn't all be the coupling's."]}, "run_times": {"relaxation_and_ground_state": ["The learned potential PET-OMat, first guess at the structure, which DFT may not use (11 atoms): 12 s on 4 vCPUs (AMD EPYC).", "r²SCAN single point, 4 runs (11 atoms): from 20 s (192 k-points, light settings) to 29 s (224 k-points, light settings) on 4 vCPUs (AMD EPYC), summing to 1.7 min.", "r²SCAN single point, 8 runs: from 13 s (11 atoms, 512 k-points) to 41 s (22 atoms, 112 k-points, spin-polarised, light settings) on 16 vCPUs (AMD EPYC), summing to 3.5 min.", "r²SCAN relaxation (11 atoms, 216 k-points, 6 steps): 25 s on 16 vCPUs (AMD EPYC).", "r²SCAN single point with band energies, 3 runs (11 atoms, 270 k-points): from 13 s (bands at 25 k-points) to 69 s (bands at 1,166 k-points) on 16 vCPUs (AMD EPYC), summing to 1.9 min.", "r²SCAN single point with density of states (11 atoms, 96 k-points, 768-point k-mesh for the density of states): 20 s on 16 vCPUs (AMD EPYC).", "r²SCAN+SOC single point with density of states (11 atoms, 96 k-points, 768-point k-mesh for the density of states): 75 s on 16 vCPUs (AMD EPYC).", "r²SCAN+SOC single point with band energies (11 atoms, 96 k-points, bands at 14 k-points): 28 s on 16 vCPUs (AMD EPYC).", "Together these used 2.2 vCPU-hours."]}}